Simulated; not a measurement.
{"material": "P4/mmm FePt(101) on Im-3m Na(110)", "family": "joints between two conductors", "design": {"substrate": "Na", "film": "FePt", "fit": 1}, "method": "One abrupt interface between two stoichiometric slabs in vacuum, at 0 K, with the film strained to the substrate. Indices are on the axes of each space group's standard setting. Each crystal was relaxed beforehand in r²SCAN+rVV10 in VASP. The learned potential PET-MAD ranked its faces and endings, and with D3 chose the arrangement, and but for magnetic metals and some other magnets set the film's thinning and inner displacements and each slab's far face, which DFT holds as they are. r²SCAN+rVV10 in our DFT code (PAW, 480 eV, dipole correction) relaxed up to 6 Å on each side of the interface, and the same atoms of each slab alone, for up to three pairs of endings. The values are those of the pair with the highest work of separation less the cost of its two cuts, which is the potential's less what the bare slabs gain in DFT.", "check_against_measurements": {"summary": "The works were compared with published values for 30 pairs. The 6 pairs of solid elements, whose values rest on estimated surface energies, were 0.27 J/m² off (root mean square), but the 24 of a metal on a carbide, nitride or boride, mostly measured as liquid drops and then raised by 28% (the median by which the solid metals' calculated surface energies exceed their liquids' measured surface tensions), were 1.3 J/m² too high on average, and their differences hardly beat predicting none (1.15 against 1.26 J/m²). The work functions of 41 faces, nearly all of elements, were 0.31 eV off, and 0.11 eV too low on average. Works between other compounds, and the distance, are unchecked. About a fifth of the library was added after this comparison: most of its magnets, ordered alloys and semimetals, every crystal of over 24 atoms, and those with Pr, Nd or a noble gas.", "properties": {"work of separation": {"bar": "missed, with an error in a change of 1.18 J/m², against a bar of 0.45 and 1.44 for predicting no change", "least_change_taken_as_resolved": "1.45 J/m²"}, "contact potential": {"bar": "missed, with an error in a change of 0.41 eV, against a bar of 0.30 and 0.82 for predicting no change", "least_change_taken_as_resolved": "0.45 eV"}}}, "warnings": ["Nothing tests how far the two crystals would react in time, or whether this interface could be grown. Other faces, endings or oxygen contents can give very different values."], "substrate": {"formula": "Na", "space_group": "Im-3m", "lattice_lengths_A": [4.183, 4.183, 4.183], "face": "(110)", "cells_in_the_ending": 1, "outer_planes_before_relaxing": "Na, Na at 3.0 Å", "bare_work_function_eV": 2.88}, "film": {"formula": "FePt", "space_group": "P4/mmm", "lattice_lengths_A": [2.727, 2.727, 3.709], "face": "(101)", "cells_in_the_ending": 1, "outer_planes_before_relaxing": "FePt, FePt at 2.2 Å", "on_the_relaxed_bare_face": "each element's outermost atom lies at a depth of 0.0 Å for Fe and 0.3 Å for Pt", "note": "The lattice lengths are the unstrained crystal's, and the bare levels the strained film's.", "bare_work_function_eV": 4.83}, "fit": "4 cells of FePt(101) on 4 of Na(110), with [12-1] along [1-13], in 49.5 Å² and 64 atoms; the film is strained by +1.5% and −2.9% in the plane and +0.8% along its normal", "values": {"work_of_separation_J_per_m2": 1.55, "shortest_distance_across_A": 2.84, "contact_potential_eV": 1.95}, "standard_errors": {}, "definitions": {"work_of_separation_J_per_m2": "The energy to part the interface into two relaxed slabs, with the film still strained.", "shortest_distance_across_A": "The shortest distance between an atom of the substrate and one of the film.", "contact_potential_eV": "The film's work function less the substrate's, on the bare faces that join."}, "search": ["the learned potential PET-MAD, with D3's dispersion, relaxed 32 placings, and has a work of separation of 1.52 J/m² for this one", "FePt ends, before relaxing and in one cell of its face, in FePt, FePt at 2.2 Å", "FePt's (101) is (111) on the fcc-like axes that are often used for it", "the potential has no spin, and was given Cr in place of Fe", "in the search, ferromagnetic FePt kept its bulk's structure throughout"], "other_endings": [], "bonding": "shortest distance across 2.84 Å (Pt–Na, the film's atom first); contacts within 1.17 times their covalent radii and 0.7 Å of both atoms' shortest: Pt–Na 16.2 per nm² at 2.84–3.38 Å, Fe–Na 8.1 per nm² at 2.86–3.15 Å", "structure": {"cell_A": [[1.208, 6.831, 0.0], [-7.246, 0.0, 0.0], [0.0, 0.0, 35.84]], "symbols": "Na Na Na Na Na Na Na Na Na Na Na Na Na Na Na Na Fe Pt Fe Pt Fe Pt Fe Pt Fe Pt Fe Pt Fe Pt Fe Pt Fe Pt Fe Pt Fe Pt Fe Pt Fe Pt Fe Pt Fe Pt Fe Pt Fe Pt Fe Pt Fe Pt Fe Pt Fe Pt Fe Pt Fe Pt Fe Pt", "substrate_atoms": 16, "positions_from_the_learned_potential_A": [[-2.41, 1.71, 6.62], [-2.41, 6.83, 9.57], [-2.35, 1.68, 12.59], [-4.14, 0.07, 15.54], [-3.62, 5.12, 6.62], [-4.83, 3.41, 9.57], [-3.61, 5.11, 12.48], [-4.22, 3.28, 15.54], [-6.04, 1.71, 6.62], [-6.04, 6.83, 9.57], [-6.01, 1.72, 12.59], [0.92, 6.65, 15.6], [0.0, 5.12, 6.62], [-1.21, 3.41, 9.57], [-0.0, 5.12, 12.43], [-0.77, 3.68, 15.58], [-2.21, 1.71, 29.22], [-4.78, 2.56, 29.22], [-3.27, 2.91, 27.01], [-2.82, 0.35, 27.01], [-4.33, 4.11, 24.8], [-3.88, 1.55, 24.8], [-2.37, 1.89, 22.58], [-4.94, 2.74, 22.58], [-3.43, 3.09, 20.37], [-2.98, 0.53, 20.37], [-1.47, 0.87, 18.15], [-4.04, 1.73, 18.15], [-0.1, 3.42, 29.22], [-2.67, 4.27, 29.22], [-1.16, 4.62, 27.01], [-0.71, 2.05, 27.01], [-2.22, 5.82, 24.8], [-1.77, 3.25, 24.8], [-0.26, 3.6, 22.58], [-2.83, 4.45, 22.58], [-1.32, 4.8, 20.37], [-0.87, 2.24, 20.37], [-6.61, 2.58, 18.15], [-1.93, 3.43, 18.15], [-4.33, 0.0, 29.22], [-6.89, 0.86, 29.22], [-5.39, 1.2, 27.01], [-3.73, 5.47, 27.01], [-6.45, 2.4, 24.8], [-4.79, 6.67, 24.8], [-4.49, 0.18, 22.58], [-7.05, 1.04, 22.58], [-5.55, 1.38, 20.37], [-3.89, 5.65, 20.37], [-2.38, 6.0, 18.15], [-6.15, 0.02, 18.15], [-5.23, 5.13, 29.22], [-0.55, 5.98, 29.22], [0.95, 6.32, 27.01], [-5.84, 3.76, 27.01], [-1.31, 0.69, 24.8], [0.35, 4.96, 24.8], [-5.39, 5.31, 22.58], [-0.71, 6.16, 22.58], [0.79, 6.5, 20.37], [-6.0, 3.94, 20.37], [-4.49, 4.29, 18.15], [0.19, 5.14, 18.15]], "relaxed_positions_A": [[-2.41, 1.71, 6.62], [-2.41, 6.83, 9.57], [-2.37, 1.67, 12.57], [-4.1, -0.01, 15.62], [-3.62, 5.12, 6.62], [-4.83, 3.41, 9.57], [-3.61, 5.1, 12.47], [-4.26, 3.29, 15.58], [-6.04, 1.71, 6.62], [-6.04, 6.83, 9.57], [-6.0, 1.69, 12.56], [0.9, 6.62, 15.54], [0.0, 5.12, 6.62], [-1.21, 3.41, 9.57], [0.02, 5.09, 12.41], [-0.74, 3.55, 15.56], [-2.19, 1.82, 29.16], [-4.76, 2.67, 29.16], [-3.25, 3.02, 26.95], [-2.8, 0.45, 26.95], [-4.31, 4.22, 24.73], [-3.86, 1.65, 24.73], [-2.38, 1.96, 22.52], [-4.94, 2.81, 22.52], [-3.44, 3.08, 20.3], [-2.99, 0.53, 20.35], [-1.49, 0.79, 18.2], [-4.1, 1.67, 18.1], [-0.08, 3.53, 29.16], [-2.65, 4.38, 29.16], [-1.14, 4.72, 26.95], [-0.69, 2.16, 26.95], [-2.2, 5.92, 24.73], [-1.75, 3.36, 24.73], [-0.27, 3.66, 22.53], [-2.82, 4.51, 22.53], [-1.32, 4.79, 20.27], [-0.88, 2.24, 20.33], [-6.62, 2.47, 18.17], [-2.01, 3.37, 18.09], [-4.31, 0.11, 29.16], [-6.87, 0.96, 29.16], [-5.37, 1.31, 26.95], [-3.71, 5.58, 26.95], [-6.43, 2.51, 24.73], [-4.77, 6.78, 24.73], [-4.49, 0.26, 22.53], [-7.05, 1.1, 22.52], [-5.56, 1.37, 20.28], [-3.91, 5.66, 20.37], [-2.35, 5.88, 18.28], [-6.19, -0.05, 18.08], [-5.21, 5.23, 29.16], [-0.53, 6.09, 29.16], [0.97, 6.43, 26.95], [-5.82, 3.87, 26.95], [-1.29, 0.8, 24.73], [0.37, 5.07, 24.73], [-5.42, 5.37, 22.52], [-0.71, 6.22, 22.52], [0.79, 6.49, 20.27], [-6.03, 3.94, 20.34], [-4.51, 4.22, 18.27], [0.14, 5.07, 18.05]], "largest_force_eV_per_A": 0.073}, "run_times": ["structure search with the learned potential PET-MAD and D3 (64 atoms): 83 s on 16 vCPUs (Intel Xeon).", "r²SCAN+rVV10 relaxation of a slab in our DFT code, 3 runs (16 to 64 atoms): 17 to 947 s each on 16 vCPUs (AMD EPYC).", "r²SCAN+rVV10 single point of a slab in our DFT code, 3 runs (16 to 64 atoms): 14 to 396 s each on 16 vCPUs (AMD EPYC)."]}